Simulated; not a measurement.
{"formula": "TiTeSe", "space_group": "P3m1", "property": "orbital make-up of the electronic states", "method": {"name": "r²SCAN+rVV10, with Löwdin's projections of the states", "program": "our DFT code", "known_error": "In our tests on 61 crystals, our DFT code and VASP agreed within 0.05 eV on a centre and 1 point on a share nine times in ten, but another choice of orbitals often changes a share by 10 to 60% of itself, and typically moves a centre by 0.1 eV, or by 0.3 for an early metal's d and 0.7 for a metal's p."}, "notes": ["Our DFT code projects the states on free atoms' orbitals, made orthogonal by Löwdin's method, and our own script averages over energy, so counts and shares are approximate.", "A shell's centre is the mean energy of the middle 80% of its filled states, over all its element's atoms, and its marks are the means around their 10% and 90% points. Its count includes its share of the bonds, so a formally empty shell has one too.", "Energies are from the Fermi level, and states are counted down to −17 eV. A shell may have gaps between its marks, so its centre is a mean and needn't be a level. Weight in a distant band can pull a mark far out, and the centre too.", "Densities of states are of both spins, and are converged to about 5%, except beside narrow peaks and in dips. Those at the Fermi level are averaged over about 0.1 eV, so beside a steep edge they take in its tail.", "The rest of the states lies in shells that aren't named, such as most elements' outer s, or in no orbital, as between the atoms. Most metals' empty p shells aren't projected on, so their neighbours' counts and shares take in part of that weight.", "These states are calculated without spin–orbit coupling, which would split Se 4p and Te 5p."], "values": {"filled_shells": {"Ti 3d": {"electrons_per_atom": 2.8, "centre_eV": -2.78, "lower_mark_eV": null, "upper_mark_eV": -0.8}, "Te 5s": {"electrons_per_atom": 1.9, "centre_eV": -11.25, "lower_mark_eV": -12.1, "upper_mark_eV": -8.1}, "Te 5p": {"electrons_per_atom": 4.3, "centre_eV": -2.81, "lower_mark_eV": -4.9, "upper_mark_eV": -1.1}, "Se 4p": {"electrons_per_atom": 4.5, "centre_eV": -3.44, "lower_mark_eV": -4.9, "upper_mark_eV": -1.8}}, "states_at_the_fermi_level_per_eV_per_atom": 0.34, "mean_states_per_eV_per_atom_in_ranges_from_the_fermi_level": {"−1.5 to 0 eV": 0.38, "−0.3 to 0 eV": 0.17, "0 to 0.3 eV": 0.57, "0 to 1.5 eV": 1.19}, "shares_at_the_fermi_level_percent": {"Ti 3d": 77, "Se 4p": 11, "Te 5p": 8, "the rest": 4}, "states_at_the_fermi_level_per_eV_per_atom_of_its_element": {"Ti 3d": 0.77, "Te 5s": 0.005, "Te 5p": 0.082, "Se 4p": 0.11}}, "structure": {"cell": {"a": 3.654, "c": 6.431}, "sites": [["Ti", "1a", 0, 0, 0], ["Te", "1b", "1/3", "2/3", 0.2827], ["Se", "1c", "2/3", "1/3", 0.7821]], "relaxed_in": "r²SCAN+rVV10", "starting_structure": "a calculated one from the Materials Project"}, "ground_state": {"method": "r²SCAN+rVV10", "program": "our DFT code", "energy_above_hull_meV_per_atom": 0, "magnetic_order": "none"}, "notes_on_the_results": {"notes": ["Part of Ti 3d lies far down, among the s bands, which pull its lower mark down to −6.5 eV, so that isn't given as a value.", "Within 1.5 eV of the Fermi level the density of states, per eV and atom and averaged over about 0.1 eV, is highest (2.87) at +1.20 eV. Within 1.5 eV of the Fermi level it is lowest (0.13) at −0.25 eV."]}, "run_times": {"this_property": ["Our DFT code, r²SCAN+rVV10 single point with density of states (3 atoms, 726 k-points, 4,410-point k-mesh for the density of states): 33 s on 4 vCPUs (AMD EPYC)."]}}